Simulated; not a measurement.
{"series": "Ions by the loss of Cl from TiCl2X, in the gas", "what_changes": "the ligand X", "about": "These values are gathered from the members' own records, and the series may have further members that aren't given here. A pair of members is compared in the methods that have both. The methods disagree on it if two put it in opposite orders, each by more than any stated margin, and it's otherwise too close to tell if one is within that margin. Signs are counted likewise. A percentage is null where the mean size is within the margin. Agreement between methods doesn't show that they're right.", "quantities": [{"quantity": "the threshold at 0 K of dissociative attachment, with the electron on what is lost, in eV", "methods_and_checks": ["A threshold is the least energy that an electron has to bring for the parts at rest, with no barrier or resonance calculated, and a negative one means that the step gives out energy. Single points in PySCF, in a triple-zeta basis with diffuse functions (quadruple zeta for CCSD(T)), on ωB97X-D3(BJ) structures, with a shared spin–orbit shift and, unless the value is vertical, zero-point energy. A member may never have been made. Each ion has the lowest form that any start reached. Other isomers weren't searched for, and may lie lower. Thresholds of attachment aren't checked against measurements."], "members": [{"member": "e⁻ + TiCpCl2 → TiCpCl + Cl⁻ (X = Cp)", "ωB97M-V": 0.78, "PBE0-D3(BJ)": 0.89, "r²SCAN-D4": 1.02, "B2GP-PLYP-D3(BJ)": 0.98, "CCSD(T)": 1.03}, {"member": "e⁻ + TiHCl2 → TiHCl + Cl⁻ (X = H)", "ωB97M-V": 0.99, "PBE0-D3(BJ)": 1.1, "r²SCAN-D4": 1.23, "B2GP-PLYP-D3(BJ)": 1.15, "CCSD(T)": 1.25}, {"member": "e⁻ + TiMeCl2 → TiMeCl + Cl⁻ (X = Me)", "ωB97M-V": 1.14, "PBE0-D3(BJ)": 1.24, "r²SCAN-D4": 1.36, "B2GP-PLYP-D3(BJ)": 1.3, "CCSD(T)": 1.38}, {"member": "e⁻ + TiEtCl2 → TiEtCl + Cl⁻ (X = Et)", "note": "TiEtCl2 has 1 further Ti–C contact at a bonding distance (2.44 Å) and 1 further Ti–H contact at a bonding distance (2.06 Å). TiEtCl has 1 further Ti–H contact at a bonding distance (2.10 Å).", "ωB97M-V": 1.19, "PBE0-D3(BJ)": 1.28, "r²SCAN-D4": 1.37, "B2GP-PLYP-D3(BJ)": 1.35, "CCSD(T)": 1.43}, {"member": "e⁻ + TiFCl2 → TiFCl + Cl⁻ (X = F)", "ωB97M-V": 1.02, "PBE0-D3(BJ)": 1.13, "r²SCAN-D4": 1.27, "B2GP-PLYP-D3(BJ)": 1.15, "CCSD(T)": 1.25}, {"member": "e⁻ + TiCl3 → TiCl2 + Cl⁻ (X = Cl)", "ωB97M-V": 0.8, "PBE0-D3(BJ)": 0.94, "r²SCAN-D4": 1.13, "B2GP-PLYP-D3(BJ)": 0.96, "CCSD(T)": 1.04}, {"member": "e⁻ + TiCl2Br → TiClBr + Cl⁻ (X = Br)", "ωB97M-V": 0.76, "PBE0-D3(BJ)": 0.92, "r²SCAN-D4": 1.1, "B2GP-PLYP-D3(BJ)": 0.94, "CCSD(T)": 1.01}, {"member": "e⁻ + TiCl2I → TiClI + Cl⁻ (X = I)", "ωB97M-V": 0.71, "PBE0-D3(BJ)": 0.88, "r²SCAN-D4": 1.07, "B2GP-PLYP-D3(BJ)": 0.93, "CCSD(T)": 0.98}, {"member": "e⁻ + TiCl2(NH2) → TiCl(NH2) + Cl⁻ (X = NH2, amido)", "ωB97M-V": 1.19, "PBE0-D3(BJ)": 1.28, "r²SCAN-D4": 1.4, "B2GP-PLYP-D3(BJ)": 1.34, "CCSD(T)": 1.43}, {"member": "e⁻ + TiCl2(NMe2) → TiCl(NMe2) + Cl⁻ (X = NMe2, dimethylamido)", "ωB97M-V": 1.28, "PBE0-D3(BJ)": 1.33, "r²SCAN-D4": 1.41, "B2GP-PLYP-D3(BJ)": 1.45, "CCSD(T)": 1.51}, {"member": "e⁻ + TiCl2(NEtMe) → TiCl(NEtMe) + Cl⁻ (X = NEtMe, ethylmethylamido)", "note": "TiCl(NEtMe) has 1 further Ti–C contact at a bonding distance (2.61 Å).", "ωB97M-V": 1.22, "PBE0-D3(BJ)": 1.29, "r²SCAN-D4": 1.4, "B2GP-PLYP-D3(BJ)": 1.42, "CCSD(T)": 1.48}, {"member": "e⁻ + TiCl2(NEt2) → TiCl(NEt2) + Cl⁻ (X = NEt2, diethylamido)", "note": "TiCl(NEt2) has 1 further Ti–C contact at a bonding distance (2.62 Å).", "ωB97M-V": 1.16, "PBE0-D3(BJ)": 1.24, "r²SCAN-D4": 1.34, "B2GP-PLYP-D3(BJ)": 1.37}, {"member": "e⁻ + TiCl2(OH) → TiCl(OH) + Cl⁻ (X = OH, hydroxo)", "ωB97M-V": 1.06, "PBE0-D3(BJ)": 1.15, "r²SCAN-D4": 1.28, "B2GP-PLYP-D3(BJ)": 1.16, "CCSD(T)": 1.25}, {"member": "e⁻ + TiCl2(OEt) → TiCl(OEt) + Cl⁻ (X = OEt, ethoxo)", "ωB97M-V": 1.11, "PBE0-D3(BJ)": 1.19, "r²SCAN-D4": 1.32, "B2GP-PLYP-D3(BJ)": 1.23, "CCSD(T)": 1.3}, {"member": "e⁻ + TiCl2(OtBu) → TiCl(OtBu) + Cl⁻ (X = OtBu, tert-butoxo)", "ωB97M-V": 1.13, "PBE0-D3(BJ)": 1.22, "r²SCAN-D4": 1.34, "B2GP-PLYP-D3(BJ)": 1.26}], "agreement": {"margin": 0.05, "all methods": {"on_each_member's_sign": {"agree": 15, "disagree": 0}, "on_each_pair's_order": {"agree": 72, "disagree": 0, "too_close_to_tell": 33}}, "PBE0-D3(BJ) against ωB97M-V": {"on_each_member's_sign": {"agree": 15, "disagree": 0}, "on_each_pair's_order": {"agree": 78, "disagree": 0, "too_close_to_tell": 27}, "mean_difference": 0.103, "mean_absolute_difference_as_percent_of_the_mean_size": 9.9, "mean_absolute_difference_in_changes_between_members_as_percent_of_their_mean_size": 17.1}, "r²SCAN-D4 against ωB97M-V": {"on_each_member's_sign": {"agree": 15, "disagree": 0}, "on_each_pair's_order": {"agree": 75, "disagree": 0, "too_close_to_tell": 30}, "mean_difference": 0.233, "mean_absolute_difference_as_percent_of_the_mean_size": 22.5, "mean_absolute_difference_in_changes_between_members_as_percent_of_their_mean_size": 33.6}, "B2GP-PLYP-D3(BJ) against ωB97M-V": {"on_each_member's_sign": {"agree": 15, "disagree": 0}, "on_each_pair's_order": {"agree": 80, "disagree": 0, "too_close_to_tell": 25}, "mean_difference": 0.163, "mean_absolute_difference_as_percent_of_the_mean_size": 15.8, "mean_absolute_difference_in_changes_between_members_as_percent_of_their_mean_size": 19.0}, "CCSD(T) against ωB97M-V": {"on_each_member's_sign": {"agree": 13, "disagree": 0}, "on_each_pair's_order": {"agree": 60, "disagree": 0, "too_close_to_tell": 18}, "mean_difference": 0.238, "mean_absolute_difference_as_percent_of_the_mean_size": 23.3, "mean_absolute_difference_in_changes_between_members_as_percent_of_their_mean_size": 11.5}}}, {"quantity": "the threshold at 0 K of dissociative ionisation, in eV", "methods_and_checks": ["A threshold is the least energy that an electron has to bring for the parts at rest, with no barrier or resonance calculated, and a negative one means that the step gives out energy. Single points in PySCF, in a triple-zeta basis with diffuse functions (quadruple zeta for CCSD(T)), on ωB97X-D3(BJ) structures, with a shared spin–orbit shift and, unless the value is vertical, zero-point energy. A member may never have been made. Each ion has the lowest form that any start reached. Other isomers weren't searched for, and may lie lower. The check that follows covers only the members that are marked as within it. On 16 measured thresholds of dissociative ionisation (of halomethanes, three hydrides and three carbonyls), ωB97M-V is off by a mean of 0.25 eV (2.1%), which passes the limit of 3% that was set beforehand, as do its trends."], "members": [{"member": "e⁻ + TiCpCl2 → TiCpCl⁺ + Cl + 2 e⁻ (X = Cp)", "ωB97M-V": 11.17, "PBE0-D3(BJ)": 11.15, "r²SCAN-D4": 11.32, "B2GP-PLYP-D3(BJ)": 11.21, "CCSD(T)": 11.33}, {"member": "e⁻ + TiHCl2 → TiHCl⁺ + Cl + 2 e⁻ (X = H)", "ωB97M-V": 12.39, "PBE0-D3(BJ)": 12.41, "r²SCAN-D4": 12.53, "B2GP-PLYP-D3(BJ)": 12.47, "CCSD(T)": 12.55}, {"member": "e⁻ + TiMeCl2 → TiMeCl⁺ + Cl + 2 e⁻ (X = Me)", "ωB97M-V": 12.08, "PBE0-D3(BJ)": 12.08, "r²SCAN-D4": 12.19, "B2GP-PLYP-D3(BJ)": 12.17, "CCSD(T)": 12.26}, {"member": "e⁻ + TiEtCl2 → TiEtCl⁺ + Cl + 2 e⁻ (X = Et)", "note": "TiEtCl2 has 1 further Ti–C contact at a bonding distance (2.44 Å) and 1 further Ti–H contact at a bonding distance (2.06 Å).", "ωB97M-V": 11.58, "PBE0-D3(BJ)": 11.58, "r²SCAN-D4": 11.71, "B2GP-PLYP-D3(BJ)": 11.66, "CCSD(T)": 11.75}, {"member": "e⁻ + TiFCl2 → TiFCl⁺ + Cl + 2 e⁻ (X = F)", "note": "In PBE0-D3(BJ) and r²SCAN-D4, TiFCl⁺ slid away from the electronic state that it started in.", "ωB97M-V": 12.58, "PBE0-D3(BJ)": 12.6, "r²SCAN-D4": 12.72, "B2GP-PLYP-D3(BJ)": 12.64, "CCSD(T)": 12.75}, {"member": "e⁻ + TiCl2Br → TiClBr⁺ + Cl + 2 e⁻ (X = Br)", "ωB97M-V": 12.47, "PBE0-D3(BJ)": 12.45, "r²SCAN-D4": 12.54, "B2GP-PLYP-D3(BJ)": 12.49, "CCSD(T)": 12.58}, {"member": "e⁻ + TiCl2I → TiClI⁺ + Cl + 2 e⁻ (X = I)", "ωB97M-V": 12.38, "PBE0-D3(BJ)": 12.33, "r²SCAN-D4": 12.4, "B2GP-PLYP-D3(BJ)": 12.34, "CCSD(T)": 12.43}, {"member": "e⁻ + TiCl2(NH2) → TiCl(NH2)⁺ + Cl + 2 e⁻ (X = NH2, amido)", "ωB97M-V": 11.96, "PBE0-D3(BJ)": 11.95, "r²SCAN-D4": 12.08, "B2GP-PLYP-D3(BJ)": 12.0, "CCSD(T)": 12.12}, {"member": "e⁻ + TiCl2(NMe2) → TiCl(NMe2)⁺ + Cl + 2 e⁻ (X = NMe2, dimethylamido)", "ωB97M-V": 11.56, "PBE0-D3(BJ)": 11.53, "r²SCAN-D4": 11.65, "B2GP-PLYP-D3(BJ)": 11.56, "CCSD(T)": 11.69}, {"member": "e⁻ + TiCl2(NEtMe) → TiCl(NEtMe)⁺ + Cl + 2 e⁻ (X = NEtMe, ethylmethylamido)", "ωB97M-V": 11.17, "PBE0-D3(BJ)": 11.12, "r²SCAN-D4": 11.2, "B2GP-PLYP-D3(BJ)": 11.16, "CCSD(T)": 11.23}, {"member": "e⁻ + TiCl2(NEt2) → TiCl(NEt2)⁺ + Cl + 2 e⁻ (X = NEt2, diethylamido)", "ωB97M-V": 11.07, "PBE0-D3(BJ)": 11.02, "r²SCAN-D4": 11.1, "B2GP-PLYP-D3(BJ)": 11.06}, {"member": "e⁻ + TiCl2(OH) → TiCl(OH)⁺ + Cl + 2 e⁻ (X = OH, hydroxo)", "ωB97M-V": 12.06, "PBE0-D3(BJ)": 12.07, "r²SCAN-D4": 12.2, "B2GP-PLYP-D3(BJ)": 12.11, "CCSD(T)": 12.24}, {"member": "e⁻ + TiCl2(OEt) → TiCl(OEt)⁺ + Cl + 2 e⁻ (X = OEt, ethoxo)", "ωB97M-V": 11.75, "PBE0-D3(BJ)": 11.74, "r²SCAN-D4": 11.83, "B2GP-PLYP-D3(BJ)": 11.75, "CCSD(T)": 11.91}, {"member": "e⁻ + TiCl2(OtBu) → TiCl(OtBu)⁺ + Cl + 2 e⁻ (X = OtBu, tert-butoxo)", "ωB97M-V": 11.65, "PBE0-D3(BJ)": 11.63, "r²SCAN-D4": 11.72, "B2GP-PLYP-D3(BJ)": 11.64}], "agreement": {"margin": 0.05, "all methods": {"on_each_member's_sign": {"agree": 14, "disagree": 0}, "on_each_pair's_order": {"agree": 85, "disagree": 0, "too_close_to_tell": 6}}, "PBE0-D3(BJ) against ωB97M-V": {"on_each_member's_sign": {"agree": 14, "disagree": 0}, "on_each_pair's_order": {"agree": 85, "disagree": 0, "too_close_to_tell": 6}, "mean_difference": -0.015, "mean_absolute_difference_as_percent_of_the_mean_size": 0.2, "mean_absolute_difference_in_changes_between_members_as_percent_of_their_mean_size": 4.7}, "r²SCAN-D4 against ωB97M-V": {"on_each_member's_sign": {"agree": 14, "disagree": 0}, "on_each_pair's_order": {"agree": 85, "disagree": 0, "too_close_to_tell": 6}, "mean_difference": 0.0943, "mean_absolute_difference_as_percent_of_the_mean_size": 0.8, "mean_absolute_difference_in_changes_between_members_as_percent_of_their_mean_size": 8.8}, "B2GP-PLYP-D3(BJ) against ωB97M-V": {"on_each_member's_sign": {"agree": 14, "disagree": 0}, "on_each_pair's_order": {"agree": 85, "disagree": 0, "too_close_to_tell": 6}, "mean_difference": 0.0279, "mean_absolute_difference_as_percent_of_the_mean_size": 0.3, "mean_absolute_difference_in_changes_between_members_as_percent_of_their_mean_size": 8.0}, "CCSD(T) against ωB97M-V": {"on_each_member's_sign": {"agree": 12, "disagree": 0}, "on_each_pair's_order": {"agree": 61, "disagree": 0, "too_close_to_tell": 5}, "mean_difference": 0.141, "mean_absolute_difference_as_percent_of_the_mean_size": 1.2, "mean_absolute_difference_in_changes_between_members_as_percent_of_their_mean_size": 8.2}}}, {"quantity": "the threshold at 0 K of dissociative attachment, with the electron on what remains, in eV", "methods_and_checks": ["A threshold is the least energy that an electron has to bring for the parts at rest, with no barrier or resonance calculated, and a negative one means that the step gives out energy. Single points in PySCF, in a triple-zeta basis with diffuse functions (quadruple zeta for CCSD(T)), on ωB97X-D3(BJ) structures, with a shared spin–orbit shift and, unless the value is vertical, zero-point energy. A member may never have been made. Each ion has the lowest form that any start reached. Other isomers weren't searched for, and may lie lower. Thresholds of attachment aren't checked against measurements."], "members": [{"member": "e⁻ + TiCpCl2 → TiCpCl⁻ + Cl (X = Cp)", "note": "The doublet of TiCpCl⁻ lies too close to its quartet to be sure of its spin.", "ωB97M-V": 3.89, "PBE0-D3(BJ)": 3.78, "r²SCAN-D4": 3.86, "B2GP-PLYP-D3(BJ)": 3.97, "CCSD(T)": 4.01}, {"member": "e⁻ + TiHCl2 → TiHCl⁻ + Cl (X = H)", "note": "The methods disagree on the spin of TiHCl⁻: the doublet is lower in ωB97M-V, by up to 0.10 eV. The relaxed TiHCl⁻ is taken as the quartet in every method.", "ωB97M-V": 3.67, "PBE0-D3(BJ)": 3.6, "r²SCAN-D4": 3.72, "B2GP-PLYP-D3(BJ)": 3.82, "CCSD(T)": 3.91}, {"member": "e⁻ + TiMeCl2 → TiMeCl⁻ + Cl (X = Me)", "note": "The methods disagree on the spin of TiMeCl⁻: the quartet is lower in PBE0-D3(BJ) and r²SCAN-D4, by up to 0.11 eV. The relaxed TiMeCl⁻ is taken as the doublet in every method. In the reference determinant of CCSD(T), TiMeCl⁻ is a mixture of spins (⟨S²⟩ is 1.09, against 0.75 for a pure doublet), which makes CCSD(T) and B2GP-PLYP-D3(BJ) less sure.", "ωB97M-V": 3.75, "PBE0-D3(BJ)": 3.97, "r²SCAN-D4": 4.16, "B2GP-PLYP-D3(BJ)": 4.06, "CCSD(T)": 3.89}, {"member": "e⁻ + TiEtCl2 → TiEtCl⁻ (rearranged) + Cl (X = Et)", "note": "TiEtCl2 has 1 further Ti–C contact at a bonding distance (2.44 Å) and 1 further Ti–H contact at a bonding distance (2.06 Å). TiEtCl⁻ has 1 stretched or broken Ti–H bond (3.25 Å). So this value isn't comparable with an intact ion's. The doublet of TiEtCl⁻ lies too close to its quartet to be sure of its spin.", "ωB97M-V": 4.1, "PBE0-D3(BJ)": 4.07, "r²SCAN-D4": 4.22, "B2GP-PLYP-D3(BJ)": 4.25, "CCSD(T)": 4.3}, {"member": "e⁻ + TiFCl2 → TiFCl⁻ + Cl (X = F)", "note": "The methods disagree on the spin of TiFCl⁻: the quartet is lower in PBE0-D3(BJ) and r²SCAN-D4, by up to 0.04 eV. The relaxed TiFCl⁻ is taken as the doublet in every method. In the reference determinant of B2GP-PLYP-D3(BJ), TiFCl⁻ is a mixture of spins (⟨S²⟩ is 0.93, against 0.75 for a pure doublet), which makes B2GP-PLYP-D3(BJ) less sure.", "ωB97M-V": 3.38, "PBE0-D3(BJ)": 3.64, "r²SCAN-D4": 3.83, "B2GP-PLYP-D3(BJ)": 3.58, "CCSD(T)": 3.55}, {"member": "e⁻ + TiCl2Br → TiClBr⁻ + Cl (X = Br)", "note": "The methods disagree on the spin of TiClBr⁻: in CCSD(T) the doublet, at the neutral's structure, is 0.15 eV below the relaxed quartet that is given, in electronic energy. The methods disagree on the spin of TiClBr⁻: the doublet is lower in ωB97M-V, by up to 0.13 eV. The relaxed TiClBr⁻ is taken as the quartet in every method.", "ωB97M-V": 3.03, "PBE0-D3(BJ)": 3.02, "r²SCAN-D4": 3.22, "B2GP-PLYP-D3(BJ)": 3.18, "CCSD(T)": 3.31}, {"member": "e⁻ + TiCl2I → TiClI⁻ + Cl (X = I)", "note": "The methods disagree on the spin of TiClI⁻: the doublet is lower in ωB97M-V, by up to 0.04 eV. The relaxed TiClI⁻ is taken as the quartet in every method.", "ωB97M-V": 2.84, "PBE0-D3(BJ)": 2.87, "r²SCAN-D4": 3.06, "B2GP-PLYP-D3(BJ)": 3.05, "CCSD(T)": 3.16}, {"member": "e⁻ + TiCl2(NH2) → TiCl(NH2)⁻ + Cl (X = NH2, amido)", "note": "In the reference determinant of CCSD(T), TiCl(NH2)⁻ is a mixture of spins (⟨S²⟩ is 1.03, against 0.75 for a pure doublet), which makes CCSD(T) and B2GP-PLYP-D3(BJ) less sure.", "ωB97M-V": 3.9, "PBE0-D3(BJ)": 4.13, "r²SCAN-D4": 4.31, "B2GP-PLYP-D3(BJ)": 4.18, "CCSD(T)": 4.02}, {"member": "e⁻ + TiCl2(NMe2) → TiCl(NMe2)⁻ + Cl (X = NMe2, dimethylamido)", "note": "The methods disagree on the spin of TiCl(NMe2)⁻: the quartet is lower in r²SCAN-D4, by up to 0.03 eV. The relaxed TiCl(NMe2)⁻ is taken as the doublet in every method. In the reference determinant of CCSD(T), TiCl(NMe2)⁻ is a mixture of spins (⟨S²⟩ is 1.13, against 0.75 for a pure doublet), which makes CCSD(T) and B2GP-PLYP-D3(BJ) less sure.", "ωB97M-V": 4.08, "PBE0-D3(BJ)": 4.28, "r²SCAN-D4": 4.45, "B2GP-PLYP-D3(BJ)": 4.42, "CCSD(T)": 4.23}, {"member": "e⁻ + TiCl2(NEtMe) → TiCl(NEtMe)⁻ (rearranged) + Cl (X = NEtMe, ethylmethylamido)", "note": "TiCl(NEtMe)⁻ has 1 stretched or broken Ti–C bond (3.41 Å). So this value isn't comparable with an intact ion's. In the reference determinant of CCSD(T), TiCl(NEtMe)⁻ is a mixture of spins (⟨S²⟩ is 1.22, against 0.75 for a pure doublet), which makes CCSD(T) and B2GP-PLYP-D3(BJ) less sure.", "ωB97M-V": 4.07, "PBE0-D3(BJ)": 4.26, "r²SCAN-D4": 4.4, "B2GP-PLYP-D3(BJ)": 4.42, "CCSD(T)": 4.23}, {"member": "e⁻ + TiCl2(NEt2) → TiCl(NEt2)⁻ (rearranged) + Cl (X = NEt2, diethylamido)", "note": "TiCl(NEt2)⁻ has 1 stretched or broken Ti–C bond (3.40 Å). So this value isn't comparable with an intact ion's. In the reference determinant of B2GP-PLYP-D3(BJ), TiCl(NEt2)⁻ is a mixture of spins (⟨S²⟩ is 1.42, against 0.75 for a pure doublet), which makes B2GP-PLYP-D3(BJ) less sure.", "ωB97M-V": 4.08, "PBE0-D3(BJ)": 4.26, "r²SCAN-D4": 4.39, "B2GP-PLYP-D3(BJ)": 4.44}, {"member": "e⁻ + TiCl2(OH) → TiCl(OH)⁻ + Cl (X = OH, hydroxo)", "note": "In the reference determinant of B2GP-PLYP-D3(BJ), TiCl(OH)⁻ is a mixture of spins (⟨S²⟩ is 1.08, against 0.75 for a pure doublet), which makes B2GP-PLYP-D3(BJ) less sure.", "ωB97M-V": 3.73, "PBE0-D3(BJ)": 3.99, "r²SCAN-D4": 4.16, "B2GP-PLYP-D3(BJ)": 3.96, "CCSD(T)": 3.87}, {"member": "e⁻ + TiCl2(OEt) → TiCl(OEt)⁻ + Cl (X = OEt, ethoxo)", "note": "In the reference determinant of B2GP-PLYP-D3(BJ), TiCl(OEt)⁻ is a mixture of spins (⟨S²⟩ is 0.98, against 0.75 for a pure doublet), which makes B2GP-PLYP-D3(BJ) less sure.", "ωB97M-V": 3.74, "PBE0-D3(BJ)": 4.0, "r²SCAN-D4": 4.19, "B2GP-PLYP-D3(BJ)": 3.98, "CCSD(T)": 3.89}, {"member": "e⁻ + TiCl2(OtBu) → TiCl(OtBu)⁻ + Cl (X = OtBu, tert-butoxo)", "note": "In the reference determinant of B2GP-PLYP-D3(BJ), TiCl(OtBu)⁻ is a mixture of spins (⟨S²⟩ is 0.96, against 0.75 for a pure doublet), which makes B2GP-PLYP-D3(BJ) less sure.", "ωB97M-V": 3.73, "PBE0-D3(BJ)": 4.03, "r²SCAN-D4": 4.19, "B2GP-PLYP-D3(BJ)": 3.99}], "agreement": {"margin": 0.05, "all methods": {"on_each_member's_sign": {"agree": 14, "disagree": 0}, "on_each_pair's_order": {"agree": 66, "disagree": 9, "too_close_to_tell": 16}}, "PBE0-D3(BJ) against ωB97M-V": {"on_each_member's_sign": {"agree": 14, "disagree": 0}, "on_each_pair's_order": {"agree": 71, "disagree": 5, "too_close_to_tell": 15}, "mean_difference": 0.136, "mean_absolute_difference_as_percent_of_the_mean_size": 4.5, "mean_absolute_difference_in_changes_between_members_as_percent_of_their_mean_size": 38.0}, "r²SCAN-D4 against ωB97M-V": {"on_each_member's_sign": {"agree": 14, "disagree": 0}, "on_each_pair's_order": {"agree": 69, "disagree": 6, "too_close_to_tell": 16}, "mean_difference": 0.298, "mean_absolute_difference_as_percent_of_the_mean_size": 8.1, "mean_absolute_difference_in_changes_between_members_as_percent_of_their_mean_size": 43.5}, "B2GP-PLYP-D3(BJ) against ωB97M-V": {"on_each_member's_sign": {"agree": 14, "disagree": 0}, "on_each_pair's_order": {"agree": 74, "disagree": 1, "too_close_to_tell": 16}, "mean_difference": 0.236, "mean_absolute_difference_as_percent_of_the_mean_size": 6.4, "mean_absolute_difference_in_changes_between_members_as_percent_of_their_mean_size": 24.1}, "CCSD(T) against ωB97M-V": {"on_each_member's_sign": {"agree": 12, "disagree": 0}, "on_each_pair's_order": {"agree": 56, "disagree": 0, "too_close_to_tell": 10}, "mean_difference": 0.183, "mean_absolute_difference_as_percent_of_the_mean_size": 5.0, "mean_absolute_difference_in_changes_between_members_as_percent_of_their_mean_size": 15.8}}}]}